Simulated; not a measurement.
{"formula": "AgCoSe2", "space_group": "P2_1/m", "property": "relaxed structure and formation energy", "method": {"name": "r²SCAN", "program": "dft", "known_error": "On compounds other than oxides and halides in our tests, it missed measured formation enthalpies by 0.06 eV per atom and volumes by 1.6% on average. Its competing phases and elements may have used any of our builds. Put on one zero, their energies agreed within 0.13 meV per atom in nine of ten, but about one magnetic run in fifty ended in another state."}, "notes": ["A learned potential took the relaxation's first steps, and DFT finished it. No distortion of lower symmetry was looked for, except any that an order of spins or orbitals brings, so the crystal may be unstable against one.", "The hull is built from a list of measured and predicted phases of these elements, in the same method. Most of those were relaxed by a learned potential and then loosely by DFT, which in a few left the potential's cell as it was.", "In our tests the cohesive energies of 22 transition metals missed by 0.4 eV per atom on average, and a compound carries its elements' errors in proportion.", "A label such as Se1 counts that element's sites, in the structure's order.", "The formation energy is relative to fcc Ag, ferromagnetic fcc Co (lower in r²SCAN than its usual form) and trigonal Se.", "Our list of phases has no other structure of this formula, so none was compared.", "r²SCAN puts Cu's and Ag's filled d levels too high, so such a compound's gap is typically 0.6 to 1.1 eV too narrow, and can close."], "caution": "Some of these results are doubtful; see the notes after them.", "structure": {"cell": {"a": 6.129, "b": 3.531, "c": 7.7, "beta": 105.29}, "sites": [["Ag", "2e", 0.2092, 0.25, 0.0014], ["Co", "2e", 0.7505, 0.25, 0.4968], ["Se", "2e", 0.1343, 0.25, 0.6649], ["Se", "2e", 0.3594, 0.25, 0.3377]], "relaxed_in": "r²SCAN", "before_relaxation": {"source": "a calculated one from the Alexandria database", "space_group": "P2_1/m", "cell": {"a": 6.18, "b": 3.546, "c": 7.778, "beta": 105.67}, "sites": [["Ag", "2e", 0.203, 0.25, 0.0018], ["Co", "2e", 0.7505, 0.25, 0.4956], ["Se", "2e", 0.1338, 0.25, 0.663], ["Se", "2e", 0.3589, 0.25, 0.3409]]}}, "values": {"formation_energy_eV_per_atom": -0.247, "energy_above_hull_meV_per_atom": 14, "cohesive_energy_eV_per_atom": 3.41, "band_gap_eV": 0.0, "states_at_fermi_level_per_eV_per_atom": 0.04, "unenhanced_sommerfeld_coefficient_mJ_per_K2_per_mol_of_atoms": 0.09, "density_g_per_cm3": 6.71, "volume_Å3_per_atom": 20.09, "magnetic_order": "none", "dimensions_of_bonding": 3, "is_polar": false, "nearest_neighbours_Å": {"Co–Se": 2.37, "Ag–Se": 2.51}, "neighbours": {"Ag": "2 Se at 2.51 Å (169° apart) and 2 Ag at 3.11 Å", "Co": "6 Se (3 at 2.37, 2 at 2.38 and 1 at 2.39 Å) [CoSe₆ octahedron, angles 84 to 97°]", "Se1": "3 Co at 2.37 Å and 1 Ag at 2.51 Å", "Se2": "3 Co (2 at 2.38 and 1 at 2.39 Å) and 1 Ag at 2.51 Å"}, "shortest_distances_of_other_pairs_Å": {"Co–Co": 3.52}, "lowest_mixture_of_other_formulas": [{"formula": "Co3Se4", "space_group": "Fd-3m", "share_of_atoms": 0.438, "formation_energy_eV_per_atom": -0.339, "structure_is_from": "the Materials Project"}, {"formula": "Ag2Se", "space_group": "P2_12_12_1", "share_of_atoms": 0.375, "formation_energy_eV_per_atom": -0.132, "structure_is_from": "the Materials Project"}, {"formula": "CoSe2", "space_group": "Pnnm", "share_of_atoms": 0.188, "formation_energy_eV_per_atom": -0.335, "structure_is_from": "the Materials Project"}], "energy_above_that_mixture_meV_per_atom": 14}, "notes_on_the_results": {"notes": ["The states at the Fermi level are averaged over about 0.1 eV. Its bands overlap so little that this average may be what gives it most of them, so they and the Sommerfeld coefficient are only rough.", "Through its 6 Se, Co shares edges with 6 Co. That count leaves out Ag.", "No lower state came from starting with parallel or opposed spins.", "Any gap is under 0.05 eV, as the valence and conduction bands touch or nearly do."]}, "run_times": {"relaxation_and_ground_state": ["The learned potential PET-OMat, first guess at the structure, which DFT may not use (8 atoms): 10 s on 4 vCPUs (AMD EPYC).", "r²SCAN single point, 9 runs (8 atoms): from 13 s (72 k-points, light settings) to 62 s (168 k-points, spin-polarised, light settings) on 4 vCPUs (Intel Xeon), summing to 4.7 min.", "r²SCAN single point, 5 runs (spin-polarised, light settings): from 13 s (8 atoms, 200 k-points) to 40 s (16 atoms, 100 k-points) on 16 vCPUs (Intel Xeon), summing to 2.0 min.", "r²SCAN relaxation (8 atoms, 120 k-points, 5 steps): 16 s on 16 vCPUs (Intel Xeon).", "r²SCAN single point with band energies, 2 runs (8 atoms, 144 k-points): 6 s (bands at 235 k-points) and 33 s (bands at 1,312 k-points) on 16 vCPUs.", "r²SCAN single point with band energies, 3 runs (8 atoms, 144 k-points): from 24 s (bands at 15 k-points) to 29 s (bands at 44 k-points) on 4 vCPUs (Intel Xeon), summing to 82 s.", "Together these used 72 vCPU-minutes."]}}